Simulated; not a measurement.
{"fragment": "Al(CH3)3", "formula": "AlC3H9", "face": "θ-CuAl₂(001)", "about": "Part of a network of reactions for the thermal atomic layer deposition of CuAl2 on itself. The slab was cut from the crystal at rev-vdW-DF2's lattice (a = 6.044, c = 4.870 Å), and is 7.1 Å thick, with its lowest 55% of atoms held and Al outermost. In rev-vdW-DF2 it had the lowest surface energy of 29 endings of 9 low-index faces that aren't polar, each in its smallest cell, at chemical potentials midway between those of the film's equilibria with its two neighbouring solids. In rev-vdW-DF2's tests of this slab with Cl, CO and an adatom, a finer k-mesh than the energies' moved an energy of adsorption by up to 0.07 eV (5.8%), a wider cell (where the site was the same) by 0.02 eV (1.8%), and more held layers by 0.10 eV (8.0%), where the percentages are of those energies' mean size. The film is taken to be this form of the crystal, though it may grow in another, or be amorphous.", "method": "Plane-wave PAW DFT. rev-vdW-DF2 made the structures and vibrations, from starts that learned potentials proposed, and r²SCAN+rVV10, optB88-vdW and RPBE are single points on those structures. optB88-vdW is close kin to rev-vdW-DF2, so their agreement shows little, and RPBE has no dispersion, so it binds large fragments too weakly. A star marks what is adsorbed. Each fragment is alone in its cell on a clean face, where a film that grows is crowded and rough. Energies are electronic, with no zero-point energy unless they say so. The slab is Al64Cu24, with its lowest 48 atoms held, in a cell of 1.46 nm² by 25 Å, with a dipole correction. Its k-mesh is 3×3 for structures and 3×3 for energies, which are extrapolated from a Gaussian smearing of 0.2 eV. Each energy had a search for lower electronic states. rev-vdW-DF2's also tested for a magnet, and the other methods have spin only where it found one. Free molecules and solids were relaxed in rev-vdW-DF2 too, in cells and meshes of their own, and each method has one cutoff for them and the slab. Atoms count as bonded within 1.22 times the sum of their covalent radii plus 0.1 Å, and hollows of different stacking aren't told apart. Wavenumbers are with the slab held still, so by the reduced mass the stretch of a bond to one of its atoms is too low, by up to about half where that atom is much the lighter.", "search": "The learned potential PET-MAD relaxed 56 starts, which were made by bringing the free molecule down onto the face, and as that could put its centre on the slab, 48 more that were docked. It then tried 32 changes to the lowest. Another learned potential relaxed 96 more starts. DFT relaxed 5 of the proposed structures.", "known_errors": ["Against 9 binding energies of H, O and small molecules on Ru, Rh and Ir, derived from measurements, the mean absolute error was 0.33 eV (29% of the mean size) in rev-vdW-DF2, 0.49 (43%) in r²SCAN+rVV10, 0.33 (29%) in optB88-vdW and 0.29 (25%) in RPBE. In rev-vdW-DF2, all of them were too strong. RPBE's error is mostly that of NH₃ and two alkanes, which it binds too weakly or not at all. In rev-vdW-DF2, 7 differences between them of over 0.2 eV (0.61 on average) were 25% off, and 100% had the right sign. So rev-vdW-DF2 missed our pass mark (0.2 eV and 25%, with differences under 50% off and 85% right in sign). Trends between faces are barely tested. No measured case had a halogen, a precursor or a large ligand, or was on Mo or a compound.", "In all 26 whole reactions that were checked against tabulated enthalpies (of metal halides, carbonyls and RuO₄), all four methods put the way from the gaseous precursor to the film too far uphill, by a mean 1.6 to 1.9 eV a molecule (47% to 57% of the mean size). Their spread doesn't show this error, and how it's shared among the steps is unknown.", "A random 75 early fragments were searched again, about three times as hard and from another seed. In rev-vdW-DF2 that found a state over 0.1 eV lower (3% of a mean formation energy) in 6 of them, by at most 0.8 eV. The larger ones among them had had about 50 to 65 starts on PET-MAD, where later ones have 112."], "adsorption_energy_eV": {"reaction": "Al(CH3)3(g) → Al(CH3)3*", "rev-vdW-DF2": -0.98, "r²SCAN+rVV10": -1.14, "optB88-vdW": -1.03, "RPBE": -0.21, "range": "0.93 eV, 111% of their mean size (0.16 eV without RPBE)", "signs": "agree"}, "formation_energy_eV": {"reaction": "Al(solid) + 3 CH4(g) → Al(CH3)3* + 1.5 H2(g)", "rev-vdW-DF2": 1.02, "r²SCAN+rVV10": 1.04, "optB88-vdW": 0.79, "RPBE": 1.9, "range": "1.11 eV, 93% of their mean size (0.25 eV without RPBE)", "signs": "agree"}, "desorption": {"about": "Whole, by detailed balance with an ideal gas, assuming that every collision sticks with no barrier, on 15 sites a nm². It may react sooner. The adsorbate's atoms vibrate harmonically on a rigid slab, with imaginary modes and those under 50 cm⁻¹ raised to that, which understates the entropy of what is loosely bound.", "°C": [200, 300, 400], "rev-vdW-DF2_zero_point_change_on_adsorbing_eV": 0.02, "free_energy_of_adsorption_at_10_Pa_eV": {"rev-vdW-DF2": [0.32, 0.58, 0.84], "r²SCAN+rVV10": [0.17, 0.43, 0.69], "optB88-vdW": [0.28, 0.54, 0.8]}, "log10_rate_constant_per_s": {"rev-vdW-DF2": [7.4, 9.1, 10.2], "r²SCAN+rVV10": [5.8, 7.7, 9.1], "optB88-vdW": [6.9, 8.7, 9.9], "range": [1.6, 1.4, 1.1]}, "unbound_at_this_structure_or_too_weakly_bound_for_a_rate_in": ["RPBE"]}, "in_rev-vdW-DF2": {"bonded": "Al to 2 Al; C to 1 Al", "bonds_to_the_slab_Å": {"Al1–Al(s)": [2.7, 2.72], "C10–Al(s)": [2.2]}, "own_bonds_Å": {"Al1–C2": 1.98, "Al1–C6": 1.98, "Al1–C10": 2.19}, "bader_charge_e": -0.25, "bader_charges_e": {"Al1": 2.08, "C2": -0.7, "C6": -0.7, "C10": -0.88}, "work_function_eV": {"clean": 4.06, "with_it": 4.01}, "largest_move_of_a_slab_atom_Å": 0.46, "wavenumbers_cm-1": "20 52 70 81 113 115 122 138 154 193 210 265 390 541 560 575 589 629 670 677 685 1171 1175 1216 1362 1390 1391 1392 1395 1406 2876 2905 2906 2958 2970 2971 2990 2991 3016", "poses_and_their_eV_above_it_on_the_structures_mesh": [["Al to 2 Al; C to 1 Al", 0.0], ["Al to 3 Al; C to 1 Al", 0.02], ["Al to 3 Al and 1 Cu; C to 1 Al (×2)", 0.09]], "structure_Å": "Al1 0.00 0.00 2.40; C2 -0.85 -1.58 3.24; H3 -1.88 -1.77 2.90; H4 -0.27 -2.50 3.05; H5 -0.89 -1.43 4.33; C6 1.58 0.84 3.24; H7 2.50 0.25 3.05; H8 1.44 0.88 4.34; H9 1.78 1.87 2.90; C10 -1.54 1.55 2.51; H11 -2.63 1.35 2.50; H12 -1.37 2.63 2.48; H13 -1.24 1.26 3.54; Al(s) 0.67 -0.67 -0.13; Al(s) -1.26 1.27 0.35"}, "run_times": ["a search for a fragment's poses with the learned potential PET-MAD (101 atoms): 683 s on 16 vCPUs (AMD EPYC).", "relaxations with a learned potential, and not DFT (101 atoms): 15 s on one shared H100.", "rev-vdW-DF2 relaxation of a slab, 6 runs (88 to 101 atoms): 45 to 515 s each on 16 vCPUs (AMD EPYC).", "rev-vdW-DF2 single point on a slab, with a search for lower electronic states, 4 runs (88 to 101 atoms): 29 to 284 s each on 16 vCPUs (AMD EPYC).", "r²SCAN+rVV10 single point on a slab, with a search for lower electronic states, 2 runs (88 to 101 atoms): 112 to 139 s each on 16 vCPUs (AMD EPYC).", "optB88-vdW single point on a slab, with a search for lower electronic states, 2 runs (88 to 101 atoms): 32 to 44 s each on 16 vCPUs (AMD EPYC).", "RPBE single point on a slab, with a search for lower electronic states, 2 runs (88 to 101 atoms): 28 to 34 s each on 16 vCPUs (AMD EPYC).", "rev-vdW-DF2 force constants of an adsorbate by finite differences in the DFT code, 3 runs (101 atoms): 510 to 610 s each on 16 vCPUs (AMD EPYC)."]}